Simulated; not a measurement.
{"formula": "Tl6MgCl8", "space_group": "Fm-3m", "property": "electric field gradients and quadrupole couplings", "method": {"name": "r²SCAN+rVV10", "program": "dft", "known_error": "In our tests on 74 crystals, 83 quadrupole couplings of various elements lay typically 10% from the measured ones, and within 25% four times in five, though small ones can be far off."}, "notes": ["The gradients are for atoms at rest. Vzz is the tensor's principal value of largest size. A coupling is the size of eQVzz/h, for the isotope's tabulated quadrupole moment Q (Stone, IAEA, INDC(NDS)-0833, 2021). A site's number counts its element's sites in the structure's order.", "Spin–orbit coupling is left out, which can move the gradients at and beside Tl. In our tests it moved some heavy elements' by next to nothing, and Bi's in Bi₂Se₃ by over half.", "We haven't compared a gradient at Tl with measurement, so the known error doesn't cover it.", "The remaining notes are on the crystal's structure and ground state.", "Without spin–orbit coupling, the gap in r²SCAN+rVV10 of a halide of Tl or Pb is typically about 10% too narrow.", "With spin–orbit coupling a gap in r²SCAN+rVV10 is usually too narrow, so it needn't be nearer the real one than the gap without."], "caution": "The crystal's structure or ground state is in some doubt; see the notes after the results.", "structure": {"cell": {"a": 12.543}, "sites": [["Tl", "24d", 0, 0.25, 0.25], ["Mg", "4a", 0, 0, 0], ["Cl", "8c", 0.25, 0.25, 0.25], ["Cl", "24e", 0.203, 0, 0]], "relaxed_in": "r²SCAN+rVV10", "starting_structure": "a calculated one, made by putting other elements into a structure from the Materials Project or the Crystallography Open Database and relaxing it with the learned potential PET-OMat"}, "values": {"sites": {"Tl": {"Vzz_1e21_V_per_m2": 8.23, "asymmetry": 0.41}, "Mg": {"Vzz_1e21_V_per_m2": 0.0}, "Cl1": {"Vzz_1e21_V_per_m2": 0.0}, "Cl2": {"Vzz_1e21_V_per_m2": 2.14, "asymmetry": 0.0, "Vzz_axis": "along ⟨100⟩ (towards a neighbouring Mg)", "isotope": "35Cl", "quadrupole_coupling_size_MHz": 4.22, "highest_NQR_line_MHz": 2.11}}}, "ground_state": {"method": "r²SCAN+rVV10", "program": "dft", "energy_above_hull_meV_per_atom": 58, "magnetic_order": "none"}, "notes_on_the_results": {"notes": ["By Löwdin's projections, Cl2's p orbital along the axis of Vzz holds 1.88 electrons, and the two across it 1.84 each on average. These counts move charge from anions to cations, so they compare only between sites with like neighbours, and to about 0.03 electron. In our tests an imbalance of under 0.2 electron followed the gradient poorly.", "The remaining notes are on the crystal's structure and ground state.", "Another structure of this formula, one from Alexandria in space group R-3, lies 30 meV per atom below the crystal."]}, "run_times": {"this_property": ["r²SCAN+rVV10 single point with electric field gradients (15 atoms, 5×5×5 k-mesh): 19 s on 4 vCPUs (AMD EPYC).", "r²SCAN+rVV10 single point (15 atoms, 5×5×5 k-mesh): 26 s on 4 vCPUs (Intel Xeon).", "Together these used 3.0 vCPU-minutes."]}}